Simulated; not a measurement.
{"material": "amorphous SiO₂/largely crystalline HfO₂ with an oxide layer of 75% Ta and 25% Mg", "family": "dipole layers between amorphous silica and largely crystalline hafnia", "design": {"dopant": "Mg", "codopant": "Ta", "share": 75}, "added_cations_1e14_per_cm2": {"Mg": 1.81, "Ta": 5.44}, "method": "Learned potentials made this structure. NEP89 quenched the two films, and PET-MAD relaxed them, and then, with every mass set to 25 u, melted the middle of the stack at 5000 K, held it at 3200 K for 4.5 ps, cooled it to 1400 K in 9 ps and then to 100 K, and relaxed it. r²SCAN at 500 eV (PAW, Γ point, dipole correction) then relaxed it for up to 12 steps, towards 0.12 eV/Å. Atoms tagged 0 stayed where the potentials put them, and those tagged 2 moved as one body. The undoped stacks' and crystalline oxides' values were calculated beforehand in the DFT code, with the same PAW files. A threshold shift is the vacuum step of a blank, which is the same stack with a layer of HfO₂, less this stack's.", "check_against_measurements": "This method missed its check: for six elements, differences between mean shifts were 0.32 V off, where 0.25 was allowed and predicting no change gives 0.44. That supports a large change's direction, and not its size. The other quantities are unchecked.", "limits": "There is no silicon channel, gate metal or fixed charge, and the layer was put at the interface by hand. The potentials have no explicit long-range electrostatics. PET-MAD's energies favour large dipoles more than r²SCAN's do, so it probably exaggerates differences between layers. The slab's free faces can set its gap. The melt's height is fixed by an assumed volume for each oxide, which the added thickness mostly repeats.", "note": "This is one small glass. Its step scatters from glass to glass by 0.6 to 1.2 V, depending on the layer, so only the mean of many is a prediction. A state's shares are as the DFT code divides it among the atoms, and another division would give other shares.", "zero_of_the_shifts": "The blank only adds HfO₂ to HfO₂, which should shift nothing, yet its vacuum step lies 0.26 ± 0.05 V from that of the stack with no layer, for an unknown cause. So the zero of these shifts is unsure by about that much, and those from the blank were mostly more negative than the measured ones. This layer's mean shift is negative from the blank and positive from the stack with no layer, so the calculation doesn't show which way it moves a threshold.", "threshold_shift_of_all_cells_V": {"mean": -0.148, "standard_error": 0.067, "cells": 127, "mean_from_the_stack_with_no_layer": 0.116}, "r2SCAN": {"vacuum_step_hafnia_less_silica_eV": -0.963, "slab_gap_eV": 3.519, "highest_filled_state_shares": {"O": 0.95, "Si": 0.0, "Hf": 0.05, "Ta": 0.0, "Mg": 0.0}, "lowest_empty_state_shares": {"O": 0.36, "Si": 0.0, "Hf": 0.09, "Ta": 0.55, "Mg": 0.0}, "threshold_shift_V": -0.866, "largest_force_left_eV_per_angstrom": 0.102, "dopants": {"Mg": {"effective_coordination_number": 4.01, "oxygen_bond_angstrom": 2.016, "share_of_its_oxygens_on_Si": 0.75, "share_of_its_oxygens_on_Hf": 0.25}, "Ta": {"effective_coordination_number": 4.88, "oxygen_bond_angstrom": 1.944, "share_of_its_oxygens_on_Si": 0.16, "share_of_its_oxygens_on_Hf": 0.64}}, "Si_O_Si_bridges": 43, "oxygens_on_one_Si": 10, "O_O_bonds": 0}, "structure_from_the_learned_potentials": {"cell_angstrom": [10.5, 10.5, 29.0], "elements": "O O Si O O Si O O O O Si Si O Si O O Si Si Si O Si O O O Si Si O O O O Si Si O O O O Si O O O O O Si O Si Si O Si O O O O Si O O O O O O O O Si O Si Si Si O O Si O O O O O Hf O O O O O O Hf Hf Hf Hf O Hf Hf O O O O O O O Hf O Hf O O O O O O Hf O Hf Hf O O Hf O Hf O O O O O Hf Hf Hf O O Hf O O O Hf O O O Hf Hf O O Hf O O O O Hf Hf O O Ta Ta O O Mg O O O O O O Ta O O O O O Mg O Ta O Ta O Ta O", "tags": "1001110011011110011100101001010001101000000101000011000101100111111101012112212121111221111122222121122112221122212211111111222211122122121122221111111111111111111111111", "positions_angstrom": [[9.319, 5.022, 11.37], [4.109, 6.675, 7.262], [1.584, 4.051, 7.785], [9.232, 9.878, 12.013], [8.991, 7.542, 10.71], [8.288, 3.817, 10.984], [2.352, 7.379, 5.508], [8.678, 5.124, 7.402], [3.985, 1.454, 10.259], [8.75, 3.36, 9.488], [1.629, 8.667, 6.229], [9.346, 6.515, 11.922], [0.835, 9.476, 13.463], [1.295, 9.049, 9.297], [3.618, 3.744, 17.719], [1.655, 8.47, 7.855], [7.398, 9.168, 8.318], [2.433, 9.398, 13.316], [9.104, 9.152, 10.605], [8.32, 2.752, 12.168], [3.836, 0.393, 6.087], [2.869, 3.189, 7.317], [2.791, 7.965, 12.48], [0.127, 3.354, 7.621], [1.728, 7.042, 11.638], [7.943, 5.652, 6.038], [7.91, 9.407, 5.218], [10.278, 9.549, 9.578], [6.96, 10.434, 7.398], [1.537, 7.739, 10.225], [5.672, 6.67, 7.681], [6.789, 10.482, 5.777], [5.194, 10.15, 5.537], [2.189, 10.351, 9.508], [2.894, 0.223, 12.468], [5.534, 3.272, 6.443], [9.843, 10.096, 13.518], [0.074, 8.82, 5.741], [6.182, 8.06, 8.377], [6.534, 6.389, 6.35], [7.602, 4.289, 5.166], [2.514, 9.981, 5.835], [3.943, 3.288, 6.087], [4.656, 9.503, 9.801], [9.007, 8.393, 5.944], [3.438, 1.601, 11.762], [3.984, 0.674, 7.692], [2.973, 6.073, 6.256], [8.116, 2.613, 7.068], [3.692, 1.853, 5.333], [0.354, 6.834, 12.421], [1.749, 4.281, 9.409], [9.042, 3.619, 7.916], [3.614, 4.779, 5.433], [7.008, 1.477, 5.132], [5.255, 6.567, 11.065], [8.846, 6.849, 5.391], [8.345, 6.812, 13.117], [6.787, 4.417, 10.906], [8.65, 8.45, 7.542], [5.913, 5.393, 8.65], [3.784, 0.182, 9.257], [6.329, 3.319, 14.377], [4.785, 2.988, 14.012], [2.69, 4.192, 10.707], [5.562, 5.205, 10.24], [8.888, 9.258, 14.575], [4.25, 4.254, 10.331], [7.038, 2.917, 5.902], [7.678, 9.546, 9.868], [1.665, 5.462, 7.007], [2.404, 2.893, 11.655], [0.513, 6.141, 23.861], [1.641, 3.664, 15.977], [0.068, 4.343, 19.719], [8.154, 7.882, 21.852], [5.433, 0.887, 22.047], [2.154, 6.521, 17.688], [8.198, 2.631, 23.807], [6.611, 4.118, 16.902], [0.508, 2.641, 23.866], [5.557, 6.578, 18.631], [2.252, 7.577, 19.767], [3.288, 4.408, 19.775], [8.324, 2.452, 14.173], [0.506, 9.644, 23.868], [6.906, 4.382, 23.434], [5.701, 5.293, 15.378], [7.439, 6.215, 15.414], [3.111, 9.092, 14.717], [1.627, 9.86, 19.643], [9.602, 2.592, 20.181], [8.154, 4.38, 21.849], [8.198, 9.627, 23.813], [5.433, 4.387, 22.044], [1.656, 7.892, 23.438], [0.183, 0.889, 22.05], [2.822, 1.111, 19.662], [2.904, 7.898, 21.852], [6.47, 8.276, 19.266], [9.223, 9.662, 20.106], [8.153, 0.879, 21.854], [5.433, 7.89, 22.046], [1.729, 3.027, 19.634], [5.204, 9.776, 18.466], [0.181, 7.892, 22.052], [4.318, 2.638, 22.333], [6.904, 7.882, 23.437], [4.369, 1.294, 18.048], [9.035, 3.782, 15.333], [1.654, 0.892, 23.442], [8.203, 6.126, 23.807], [9.569, 2.636, 22.336], [6.957, 2.215, 19.498], [5.757, 2.635, 23.861], [2.949, 9.643, 23.812], [9.622, 0.614, 17.848], [9.426, 6.011, 20.255], [5.685, 2.97, 18.321], [8.601, 5.172, 16.676], [8.49, 1.026, 19.596], [5.391, 4.676, 19.248], [4.202, 10.108, 20.152], [8.624, 7.686, 19.45], [2.904, 4.39, 21.848], [2.954, 6.142, 23.802], [2.951, 2.645, 23.81], [9.571, 6.136, 22.335], [10.169, 6.286, 15.856], [10.326, 4.669, 17.803], [3.801, 8.107, 18.498], [9.567, 9.639, 22.339], [6.902, 0.882, 23.439], [4.78, 6.492, 16.752], [5.76, 6.136, 23.858], [4.321, 6.139, 22.33], [4.034, 6.346, 20.198], [0.183, 4.387, 22.05], [4.194, 2.616, 20.23], [9.132, 8.679, 17.548], [1.658, 4.389, 23.436], [4.316, 9.639, 22.337], [5.756, 9.635, 23.865], [2.904, 0.896, 21.855], [1.278, 5.576, 16.32], [2.817, 2.394, 16.7], [7.671, 1.087, 15.54], [2.459, 6.547, 15.204], [4.157, 6.257, 12.793], [9.836, 1.13, 13.929], [6.8, 8.823, 15.836], [6.526, 8.872, 12.669], [2.497, 5.592, 11.612], [3.994, 2.168, 15.229], [1.849, 1.117, 17.662], [0.343, 9.61, 18.203], [4.499, 9.415, 16.655], [4.665, 2.107, 12.692], [7.078, 0.051, 18.06], [1.546, 8.982, 16.898], [5.483, 6.886, 14.068], [5.818, 8.489, 10.848], [4.232, 4.533, 13.992], [8.052, 10.029, 16.462], [0.291, 7.861, 19.101], [3.207, 8.065, 16.41], [1.613, 5.654, 20.012], [7.136, 7.925, 14.086], [7.631, 6.274, 18.266]]}, "structure_after_r2SCAN": {"cell_angstrom": [10.5, 10.5, 29.0], "elements": "O O Si O O Si O O O O Si Si O Si O O Si Si Si O Si O O O Si Si O O O O Si Si O O O O Si O O O O O Si O Si Si O Si O O O O Si O O O O O O O O Si O Si Si Si O O Si O O O O O Hf O O O O O O Hf Hf Hf Hf O Hf Hf O O O O O O O Hf O Hf O O O O O O Hf O Hf Hf O O Hf O Hf O O O O O Hf Hf Hf O O Hf O O O Hf O O O Hf Hf O O Hf O O O O Hf Hf O O Ta Ta O O Mg O O O O O O Ta O O O O O Mg O Ta O Ta O Ta O", "tags": "1001110011011110011100101001010001101000000101000011000101100111111101012112212121111221111122222121122112221122212211111111222211122122121122221111111111111111111111111", "positions_angstrom": [[9.394, 5.136, 11.301], [4.109, 6.675, 7.262], [1.584, 4.051, 7.785], [9.364, 10.012, 11.93], [9.135, 7.649, 10.644], [8.35, 3.924, 10.966], [2.352, 7.379, 5.508], [8.678, 5.124, 7.402], [4.024, 1.567, 10.191], [8.757, 3.397, 9.485], [1.629, 8.667, 6.229], [9.441, 6.626, 11.865], [0.977, 9.612, 13.394], [1.32, 9.125, 9.268], [3.884, 4.051, 17.601], [1.655, 8.47, 7.855], [7.398, 9.168, 8.318], [2.572, 9.543, 13.24], [9.178, 9.259, 10.542], [8.431, 2.864, 12.145], [3.836, 0.393, 6.087], [2.869, 3.189, 7.317], [2.886, 8.091, 12.425], [0.127, 3.354, 7.621], [1.792, 7.156, 11.635], [7.943, 5.652, 6.038], [7.91, 9.407, 5.218], [10.311, 9.67, 9.479], [6.96, 10.434, 7.398], [1.545, 7.847, 10.235], [5.672, 6.67, 7.681], [6.789, 10.482, 5.777], [5.194, 10.15, 5.537], [2.243, 10.394, 9.509], [3.032, 0.366, 12.409], [5.534, 3.272, 6.443], [9.99, 10.25, 13.423], [0.074, 8.82, 5.741], [6.182, 8.06, 8.377], [6.534, 6.389, 6.35], [7.602, 4.289, 5.166], [2.514, 9.981, 5.835], [3.943, 3.288, 6.087], [4.732, 9.598, 9.826], [9.007, 8.393, 5.944], [3.55, 1.75, 11.713], [3.984, 0.674, 7.692], [2.973, 6.073, 6.256], [8.116, 2.613, 7.068], [3.692, 1.853, 5.333], [0.43, 6.929, 12.433], [1.785, 4.326, 9.401], [9.042, 3.619, 7.916], [3.614, 4.779, 5.433], [7.008, 1.477, 5.132], [5.322, 6.664, 11.056], [8.846, 6.849, 5.391], [8.397, 6.95, 13.013], [6.848, 4.521, 10.931], [8.65, 8.45, 7.542], [5.913, 5.393, 8.65], [3.83, 0.242, 9.263], [6.514, 3.47, 14.312], [4.976, 3.163, 13.908], [2.729, 4.297, 10.702], [5.611, 5.281, 10.257], [9.04, 9.417, 14.484], [4.295, 4.343, 10.357], [7.038, 2.917, 5.902], [7.71, 9.574, 9.854], [1.665, 5.462, 7.007], [2.469, 2.999, 11.657], [0.812, 6.515, 23.748], [1.887, 3.952, 15.901], [0.354, 4.705, 19.62], [8.453, 8.256, 21.739], [5.732, 1.26, 21.934], [2.391, 6.849, 17.554], [8.497, 3.004, 23.693], [6.844, 4.373, 16.826], [0.807, 3.015, 23.753], [5.846, 6.899, 18.519], [2.536, 7.936, 19.675], [3.565, 4.768, 19.657], [8.513, 2.632, 14.14], [0.805, 10.017, 23.754], [7.205, 4.755, 23.32], [5.878, 5.485, 15.317], [7.618, 6.407, 15.315], [3.321, 9.295, 14.611], [1.933, 10.174, 19.573], [9.886, 2.947, 20.058], [8.453, 4.753, 21.735], [8.497, 10.001, 23.699], [5.732, 4.76, 21.93], [1.955, 8.266, 23.325], [0.482, 1.263, 21.937], [3.099, 1.443, 19.589], [3.203, 8.272, 21.738], [6.748, 8.6, 19.148], [9.532, 10.021, 19.993], [8.453, 1.252, 21.741], [5.732, 8.264, 21.932], [2.017, 3.381, 19.548], [5.459, 10.092, 18.337], [0.48, 8.265, 21.938], [4.617, 3.011, 22.22], [7.203, 8.256, 23.324], [4.6, 1.604, 17.948], [9.247, 3.975, 15.286], [1.953, 1.265, 23.328], [8.502, 6.5, 23.694], [9.868, 3.01, 22.222], [7.239, 2.537, 19.412], [6.056, 3.009, 23.748], [3.248, 10.017, 23.698], [9.889, 0.94, 17.735], [9.713, 6.367, 20.143], [5.927, 3.267, 18.276], [8.84, 5.428, 16.564], [8.783, 1.374, 19.477], [5.659, 5.009, 19.144], [4.504, 10.448, 20.044], [8.906, 8.024, 19.334], [3.204, 4.763, 21.734], [3.253, 6.515, 23.689], [3.25, 3.018, 23.696], [9.87, 6.509, 22.222], [10.383, 6.534, 15.694], [10.58, 5.008, 17.704], [4.076, 8.42, 18.392], [9.866, 10.012, 22.225], [7.202, 1.255, 23.325], [5.022, 6.764, 16.672], [6.06, 6.509, 23.744], [4.62, 6.512, 22.216], [4.321, 6.7, 20.091], [0.482, 4.76, 21.936], [4.489, 2.966, 20.109], [9.43, 9.0, 17.455], [1.958, 4.763, 23.323], [4.616, 10.013, 22.223], [6.055, 10.008, 23.751], [3.203, 1.269, 21.741], [1.501, 5.86, 16.203], [3.055, 2.67, 16.628], [7.834, 1.261, 15.435], [2.714, 6.78, 15.081], [4.238, 6.437, 12.81], [10.008, 1.282, 13.847], [7.017, 8.984, 15.84], [6.651, 9.065, 12.64], [2.55, 5.707, 11.583], [4.166, 2.375, 15.125], [2.066, 1.426, 17.628], [0.639, 9.969, 18.123], [4.719, 9.722, 16.533], [4.809, 2.282, 12.59], [7.336, 0.35, 17.962], [1.826, 9.308, 16.819], [5.619, 7.093, 14.037], [5.883, 8.589, 10.881], [4.441, 4.714, 13.895], [8.264, 10.23, 16.377], [0.58, 8.211, 19.007], [3.459, 8.328, 16.324], [1.898, 6.012, 19.901], [7.285, 8.115, 14.041], [7.917, 6.586, 18.153]]}, "run_times": ["melt and quench of 2 cells with the learned potential PET-MAD, 64 runs (169 atoms): 2,224 to 4,476 s each on 4 vCPUs (AMD EPYC, Intel Xeon).", "r²SCAN relaxation, 128 runs (169 atoms): 119 to 1,225 s each on 16 vCPUs (AMD EPYC, Intel Xeon).", "HSE06 single point, 4 runs (169 atoms): 440 to 830 s each on 16 vCPUs (AMD EPYC, Intel Xeon)."]}